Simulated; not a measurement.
{"property": "core-level binding energies and their shifts (XPS)", "surface": "Ir(111), with a quarter layer of O in fcc hollows (2×2)", "species": "CF3COOH (trifluoroacetic acid), adsorbed whole. 1 of its C is bonded to 1 O of the surface; 2 of its O are each bonded to 1 Ir of the surface. Within the slab 2 Ir–O bonds opened.", "structure_from": "r²SCAN+rVV10 in our DFT code relaxed it, after a search with a learned potential. It's the lowest structure found in which the adsorbate stays whole, but the search also met a lower product of a reaction. In that functional it lies at -1.20 eV from the clean slab and the free adsorbate.", "series": ["Core levels after adsorption of the carboxylic acids, RCOOH, on Ir(111), with a quarter layer of O in fcc hollows (2×2), changing the group R", "Core levels after adsorption of CF3COOH on metals with adsorbed O, changing the metal, with its usual cover of O"], "slab": "The slab was cut from the bulk crystal, with 4 atomic layers. The lowest 2 are held at the bulk's places. Here its cell has 64 Ir, 6 O, 2 C, 3 F and H in all, on 1.02 nm², which makes 0.98 of the added species per nm².", "definition": "A binding energy is the energy that takes one electron out of that atom's core shell, with the other electrons relaxed and the nuclei held, as in the main line of an X-ray photoelectron spectrum (XPS). It counts from the Fermi level. For a shift from a gas, the clean face's work function is added. A shift is this line less the other, so that a positive one is a higher binding energy. Its initial-state part is the change in the depth of the shell's Kohn–Sham level without a hole, and its final-state part is the rest, which is negative where the hole is better screened. Satellites, multiplets and vibrations are left out.", "method": "Plane-wave PAW DFT in VASP 6.6.1, in r²SCAN, RPBE and PBEsol, all on that one structure, with a cutoff of 450 eV, real-space projectors, Gaussian smearing of 0.15 eV, a shifted 3×3 mesh, and the Coulomb kernel cut off across the vacuum. The PAW files are Ir, O, C, F and H. Each energy is the difference of two self-consistent total energies, with and without the hole (ΔSCF). The hole is spherical and has no spin, and the rest of the core is frozen. The runs have no spin. The electron goes to the Fermi level. Our own classical correction, for a charge and its mirror image with the calculated dipole, takes out the repulsion of the hole's periodic images. Charges are Bader's, from critic2, and count the hole's own. They're only a rough guide to a shift, since a hole makes its atom's basin swell, and the border between two atoms of one element moves easily. So a species' gain of Bader electrons overstates what the hole draws from the slab, most of all where its atom is bonded to the surface. A bond here is a distance within about 0.4 Å of the sum of two covalent radii.", "scale": "The calculation gives only differences, so each functional is made to match one measured line of each element, which no shift depends on: O 1s at 539.9 eV in H2O gas (as given by Ozaki et al., 2016); C 1s at 290.84 eV in CH4 gas (as given by Wang and Chong, 2025); F 1s at 694.31 eV in HF gas (as given by Beach, 1985); Ir 4f7/2 at 60.8 eV from the Fermi level in iridium (as given by the X-Ray Data Booklet).", "known_errors": "Our lab check was on faces of metals, clean and with atoms or small molecules. r²SCAN missed 19 measured shifts of the substrate's own top atoms by 0.07 eV on average, or 20% of their mean size (RPBE by 0.06 eV and PBEsol by 0.06 eV), and by 0.1 at most, and had the right sign in 15 of the 15 of 0.2 eV or more. It missed 34 binding energies by 0.20 eV on average, or 0.05% (RPBE by 0.26 eV and PBEsol by 0.27 eV), and by 0.7 at most. In a change of those from one species or surface to another it missed by 0.29 eV, or 23% of the changes' mean size. That met our own marks. It had no case like this one, with such a species on this sort of substrate, so these values' errors may be larger. On the molecules by which we chose the PAW files, r²SCAN's shifts differed on average from those of all-electron PySCF, whose whole core relaxes, by 0.03 eV for O (2%; 8 molecules; 0.05 eV in the final-state part alone), 0.05 eV for C (1%; 10 molecules; 0.03 eV in the final-state part alone) and 0.03 eV for F (3%; 8 molecules; 0.01 eV in the final-state part alone). No all-electron calculation has tested the frozen core of Ir. In tests on Al, Cu or Ru, a line moved by 0.02 eV on average and 0.07 at most with the holes twice as far apart, at the same coverage (6 holes, in PBEsol); by 0.01 eV on average and 0.02 at most with a finer k-mesh (6 holes, in PBEsol); by 0.04 eV on average and 0.14 at most with a cutoff of 600 eV and exact projectors (6 holes, in r²SCAN). At the top of a tall species the holes' distance moved one by 0.11 eV. No thicker slab of a metal was tested. No shift of a surface species from a free molecule was checked against measurements, and such a one also has the error of the face's vacuum level. The lines are for this coverage, and include the field of the species in the other cells. In three PBEsol tests outside metals, a quarter of the coverage moved a line by 0.14 to 0.37 eV, or 14 to 27% of the species' change to the vacuum level. A line also depends on its structure: bonds 0.02 Å shorter moved one molecule's Hf 4f by 0.22 eV.", "substrate": {"about": "Its own lines are of a hole in a supercell of 64 atoms of the bulk crystal, at the slab's calculated lattice. The scales' crystals have lattices of their own, so even a pure metal's line can differ a little from the one that sets its scale.", "binding_energy_eV": {"Ir 4f7/2": {"r²SCAN": 60.81, "RPBE": 60.81, "PBEsol": 60.81}}, "clean_face's_work_function_eV": {"r²SCAN": 5.71, "RPBE": 5.47, "PBEsol": 5.73}, "work_function_with_the_species_in_r²SCAN_eV": 6.11}, "lines": [{"line": "O 1s", "atom": "O1", "which_is": "O in CF3COOH, bonded to C, and to Ir of the surface", "atoms_like_it_with_itself": 1, "bond_lengths_ang": {"C": [1.33], "surface Ir": [2.02]}, "height_over_the_clean_face's_outermost_heavy_atom_ang": 0.8, "binding_energy_eV": {"r²SCAN": 530.32, "RPBE": 530.38, "PBEsol": 530.54}, "shifts": [{"from": "free CF3COOH's O bonded to C", "eV": {"PBEsol": -3.2}, "initial-state_part_in_r²SCAN_eV": 0.26, "final-state_part_in_r²SCAN_eV": -3.69}], "in_r²SCAN": {"bader_charge_without_and_with_the_hole_e": [-1.07, -0.69], "species'_gain_of_bader_electrons_with_the_hole": 0.58, "correction_for_the_hole's_images_already_included_eV": -0.02}}, {"line": "C 1s", "atom": "C2", "which_is": "C in CF3COOH, bonded to 2 O and C, and to O of the surface", "atoms_like_it_with_itself": 1, "bond_lengths_ang": {"O": [1.33, 1.63], "C": [1.55], "surface O": [1.32]}, "height_over_the_clean_face's_outermost_heavy_atom_ang": 1.2, "binding_energy_eV": {"r²SCAN": 287.8, "RPBE": 287.68, "PBEsol": 287.76}, "shifts": [{"from": "free CF3COOH's C bonded to 2 O and C", "eV": {"r²SCAN": -2.89, "RPBE": -2.87, "PBEsol": -2.75}, "initial-state_part_in_r²SCAN_eV": 0.48, "final-state_part_in_r²SCAN_eV": -3.37}], "in_r²SCAN": {"bader_charge_without_and_with_the_hole_e": [1.67, 0.51], "species'_gain_of_bader_electrons_with_the_hole": 1.12, "correction_for_the_hole's_images_already_included_eV": -0.04}}, {"line": "F 1s", "atom": "F3", "which_is": "F in CF3COOH, bonded to C", "atoms_like_it_with_itself": 3, "bond_lengths_ang": {"C": [1.33]}, "height_over_the_clean_face's_outermost_heavy_atom_ang": 3.3, "binding_energy_eV": {"r²SCAN": 687.01, "RPBE": 687.07, "PBEsol": 687.07}, "shifts": [{"from": "free CF3COOH's F bonded to C", "eV": {"r²SCAN": -1.85, "RPBE": -1.82, "PBEsol": -1.73}, "initial-state_part_in_r²SCAN_eV": -0.29, "final-state_part_in_r²SCAN_eV": -1.56}], "in_r²SCAN": {"bader_charge_without_and_with_the_hole_e": [-0.66, 0.07], "species'_gain_of_bader_electrons_with_the_hole": 0.38, "range_of_the_like_atoms'_initial-state_shifts_from_this_one_eV": [-0.01, 0.08], "correction_for_the_hole's_images_already_included_eV": -0.43}}, {"line": "O 1s", "atom": "O4", "which_is": "O in CF3COOH, bonded to H and C, and to Ir of the surface", "atoms_like_it_with_itself": 1, "bond_lengths_ang": {"H": [0.97], "C": [1.63], "surface Ir": [2.12]}, "height_over_the_clean_face's_outermost_heavy_atom_ang": 0.9, "binding_energy_eV": {"r²SCAN": 531.44, "RPBE": 531.47, "PBEsol": 531.56}, "shifts": [{"from": "free CF3COOH's O bonded to H and C", "eV": {"r²SCAN": -4.22, "RPBE": -4.23, "PBEsol": -4.03}, "initial-state_part_in_r²SCAN_eV": -0.28, "final-state_part_in_r²SCAN_eV": -3.94}], "in_r²SCAN": {"bader_charge_without_and_with_the_hole_e": [-1.02, -0.74], "species'_gain_of_bader_electrons_with_the_hole": 0.54, "correction_for_the_hole's_images_already_included_eV": -0.02}}, {"line": "C 1s", "atom": "C5", "which_is": "C in CF3COOH, bonded to 3 F and C", "atoms_like_it_with_itself": 1, "bond_lengths_ang": {"F": [1.33, 1.33, 1.35], "C": [1.55]}, "height_over_the_clean_face's_outermost_heavy_atom_ang": 2.8, "binding_energy_eV": {"r²SCAN": 291.06, "RPBE": 290.93, "PBEsol": 290.97}, "shifts": [{"from": "free CF3COOH's C bonded to 3 F and C", "eV": {"r²SCAN": -2.36, "RPBE": -2.32, "PBEsol": -2.21}, "initial-state_part_in_r²SCAN_eV": -0.35, "final-state_part_in_r²SCAN_eV": -2.01}], "in_r²SCAN": {"bader_charge_without_and_with_the_hole_e": [1.91, 0.94], "species'_gain_of_bader_electrons_with_the_hole": 0.49, "correction_for_the_hole's_images_already_included_eV": -0.25}}, {"line": "Ir 4f7/2", "atom": "Ir6", "which_is": "surface Ir bonded to 9 Ir, and to O of the species", "atoms_like_it_with_itself": 2, "bond_lengths_ang": {"Ir": "2.67 to 2.76", "species O": [2.02]}, "height_over_the_clean_face's_outermost_heavy_atom_ang": -1.2, "binding_energy_eV": {"r²SCAN": 60.69, "RPBE": 60.7, "PBEsol": 60.71}, "shifts": [{"from": "the substrate's own line", "eV": {"r²SCAN": -0.12, "RPBE": -0.11, "PBEsol": -0.1}, "initial-state_part_in_r²SCAN_eV": -0.15, "final-state_part_in_r²SCAN_eV": 0.03}], "in_r²SCAN": {"bader_charge_without_and_with_the_hole_e": [0.24, 0.06], "range_of_the_like_atoms'_initial-state_shifts_from_this_one_eV": [0.0, 0.12], "correction_for_the_hole's_images_already_included_eV": 0.0}}, {"line": "O 1s", "atom": "O7", "which_is": "surface O bonded to Ir, and to C of the species", "atoms_like_it_with_itself": 1, "bond_lengths_ang": {"Ir": [2.03], "species C": [1.32]}, "height_over_the_clean_face's_outermost_heavy_atom_ang": 0.8, "binding_energy_eV": {"r²SCAN": 530.31, "RPBE": 530.38, "PBEsol": 530.53}, "in_r²SCAN": {"bader_charge_without_and_with_the_hole_e": [-1.08, -0.69], "correction_for_the_hole's_images_already_included_eV": -0.02}}], "agreement_of_the_functionals": {"shifts_whose_sign_they_agree_on": 5, "shifts_whose_sign_they_disagree_on": 0, "other_shifts_within_0.1_eV_of_zero_in_one_or_more": 1, "their_mean_span": "0.14 eV, or 6% of the shifts' mean size"}, "clean_face's_top_atoms'_binding_energies_in_r²SCAN_eV": ["O bonded to 3 Ir, 0.0 Å deep: 530.22", "Ir bonded to O and 9 Ir, 1.2 Å deep: 60.71", "Ir bonded to 9 Ir, 1.3 Å deep: 60.08", "Ir bonded to 12 Ir, 3.4 Å deep: 60.88"], "structure": {"about": "In Å, with z along the outward normal. The atoms with lines are numbered, and the rest of the species and the slab's nearest atoms follow.", "cell_ang": [[10.844, 0.0, 0.0], [-5.422, 9.391, 0.0], [0.0, 0.0, 22.0]], "atoms": ["O1 0.00 0.00 0.00", "C2 1.15 0.47 0.46", "F3 1.01 -0.73 2.48", "O4 1.18 2.07 0.09", "C5 1.14 0.50 2.01", "Ir6 -0.20 -0.08 -2.01", "O7 2.30 0.01 0.01", "F 2.26 1.03 2.49", "F 0.10 1.24 2.44", "H 0.36 2.44 0.45", "Ir 2.52 -0.10 -2.01", "Ir 1.16 2.30 -2.01", "Ir 1.15 0.70 -4.18", "Ir -0.20 -1.63 -4.20", "Ir -1.54 0.70 -4.20", "Ir -1.63 -2.41 -1.97", "Ir -2.93 -0.14 -1.97", "Ir 1.19 -2.46 -2.00", "Ir -1.55 2.32 -2.00", "Ir -0.21 4.59 -1.98", "O -0.22 -3.20 -0.74", "O -2.92 1.47 -0.74", "Ir 3.90 2.29 -2.06", "Ir 3.83 -2.42 -1.98", "Ir 5.19 -0.06 -2.04", "Ir 2.52 4.59 -2.05"]}, "run_times": ["the ground state of a slab in VASP, in PBEsol and then RPBE and then r²SCAN (76 atoms): 2,495 s on 16 vCPUs (AMD EPYC).", "a core hole of a slab in VASP, in PBEsol and then RPBE and then r²SCAN, 7 runs (76 atoms): 2,540 to 3,642 s each on 16 vCPUs (AMD EPYC, Intel Xeon)."]}